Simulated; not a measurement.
{"formula": "ScZr2Co2", "space_group": "P4/mbm", "property": "optical response and colour of a metal", "method": {"name": "r²SCAN", "program": "dft", "known_error": "In our tests on 21 metals, its reflectance near 633 nm missed the measured one by 4 percentage points in the median, but by 19 to 28 in copper, TiN and AuAl₂, and in an earlier test by 38 in VN."}, "notes": ["The spectrum is that of independent particles, without local fields or spin–orbit coupling. The free electrons' damping isn't calculated, but taken as 0.1 eV. The transitions between bands are smeared by 0.1 eV, and their lifetimes, which would smooth peaks and dips, are left out.", "A reflectance is a flat surface's at normal incidence, and the colour is that of its mirror reflection in daylight. They and ε are means over polarisations. The film is free-standing and has that mean ε, and the sunlight is AM1.5G. The sphere is far smaller than the wavelength, and a value for a range is a mean over photon energy.", "These are the figures of the magnetic order that is given, and can change much with that order. The plasma energy and colour can be far off if the moments are false.", "The lowest plasmon is taken as the first energy at which ε₁ rises through zero with an ε₂ under 2, or under 5 if that zero is sharp. The strongest peak of energy loss can lie far higher. Over 8 eV ε₁ often grazes zero, so the plasmon can be many eV wide, and another zero could have counted. Its energy hasn't been tested against measurement.", "The remaining notes are on the crystal's structure and ground state.", "r²SCAN puts the magnetic metals Cr, Fe and Co too low in energy beside many of their compounds, so one that has been made can seem unstable, most of all where that element is among its competing phases.", "r²SCAN can give a metal moments that are too large, or that the real one lacks, and can choose the wrong order."], "values": {"unscreened_plasma_energy_of_free_electrons_eV": 2.31, "least_unscreened_plasma_energy_over_polarisations_eV": 1.98, "polarisation_of_plasmon_and_onset": "along c", "lowest_plasmon_eV": 16.04, "interband_onset_eV": null, "reflectance_percent": {"450 nm": 56, "550 nm": 55, "633 nm": 57, "650 nm": 58}, "permittivity_at_633_nm": {"ε1": -1.1, "ε2": 23}, "interband_ε2": {"0.5 eV": 70, "0.75 eV": 48, "1 eV": 38, "1.25 eV": 40, "1.5 eV": 35, "2 eV": 22, "3 eV": 15, "5 eV": 8.9}, "plasmonic_quality_−ε1/ε2_at_633_nm": 0.05, "colour_CIELAB": {"L*": 79, "a*": 0, "b*": -1, "C*": 1}, "sunlight_absorbed_by_an_opaque_piece_percent": 41, "daylight_through_a_10_nm_film_percent": 20, "width_of_hyperbolic_range_eV": 0.0, "absorption_of_a_small_sphere_in_water_um2_per_um3": {"400 to 700 nm": 13, "700 to 1350 nm": 4.0}, "mean_interband_ε2_from_800_to_2500_nm": 44}, "structure": {"cell": {"a": 7.36, "c": 3.277}, "sites": [["Sc", "2a", 0, 0, 0], ["Zr", "4h", 0.1617, 0.6617, 0.5], ["Co", "4g", 0.3687, 0.8687, 0]], "relaxed_in": "r²SCAN", "starting_structure": "a calculated one from the Alexandria database"}, "ground_state": {"method": "r²SCAN", "program": "dft", "energy_above_hull_meV_per_atom": 128, "magnetic_order": "antiferromagnetic"}, "notes_on_the_results": {"notes": ["The free electrons' plasma energy is 2.31 eV (2.0 across c and 2.9 along c). The plasmon is given for light polarised along c, where the crystal conducts best. That polarisation's ε₁ first rises through zero at 0.78 eV, but with an ε₂ of 42 that is too damped to count as a plasmon. The lowest zero that is sharp, or has little loss, is the plasmon at 16.04 eV.", "For light polarised along c, the ε₂ of the transitions between bands is already over 1 at 0.3 eV, the lowest energy that is looked at, so no onset is given. A clear window, in which it stays under 1 just above the plasmon, is looked for only where the plasmon lies under 5 eV.", "At 633 nm, by axis, ε is 0.31 + 21i across c and −4.0 + 28i along c. Depending on the polarisation, it reflects 54% across c and 61% along c, a contrast of 7 points.", "The absorption of a small sphere of it in water has no strong, clear peak between 0.5 and 5 eV, but rises to 60 μm² per μm³ by 5 eV. The sphere's plasmon needs ε₁ near −3.5 and a small ε₂.", "From 1.93 eV to 2.53 eV, ε₁ is negative for one polarisation and positive for another, and that is the widest of several such stretches. But to count as hyperbolic it has to be larger in size than ε₂ in both, and no such range is 0.05 eV wide. Within that stretch it comes nearest at 2.23 eV, where ε is 2.9 + 21i across c and −3.6 + 26i along c."]}, "run_times": {"this_property": ["r²SCAN single point with independent-particle optics (10 atoms, 500 k-points, 173 bands, k·p interpolation between the k-points, spin-polarised): 1.9 min on 16 vCPUs (AMD EPYC)."]}}